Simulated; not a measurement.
{"formula": "CaCoPoO5", "space_group": "C2/c", "property": "band gap", "method": {"name": "HSE06, without phonons or spin–orbit coupling, but for the values that name the coupling", "program": "dft", "known_error": "In our tests on 44 magnetic insulators of 3d metals, HSE06 missed the measured gap, mostly an edge of absorption, by 0.7 eV on average, and was usually too wide."}, "notes": ["Whether the gap is direct is judged in the zone of the magnetic cell, which is twice as large as the crystal's primitive cell and folds its bands.", "HSE06 can hold up moments and open a false gap in a compound that is really a metal, as many with one d electron or a mixed valence are.", "That is with the moments along c, and is only an estimate, since a magnet's band edges may be other states in the two methods.", "The remaining notes are on the crystal's structure and ground state.", "Nearly all the compounds of Po from which the hull is built are copies of like elements' compounds, so a missing competing phase is likelier than usual.", "r²SCAN+U can choose the wrong magnetic order, or give one to a crystal that really has none."], "caution": "The crystal's structure or ground state is in some doubt; see the notes after the results.", "structure": {"cell": {"a": 6.837, "b": 9.443, "c": 7.652, "beta": 114.64}, "sites": [["Ca", "4e", 0, 0.3377, 0.25], ["Co", "4e", 0, 0.688, 0.25], ["Po", "4a", 0, 0, 0], ["O", "4e", 0, 0.0876, 0.25], ["O", "8f", 0.1146, 0.1973, 0.6075], ["O", "8f", 0.1856, 0.4511, 0.9243]], "relaxed_in": "r²SCAN+U (U = 2.3 eV on Co)", "starting_structure": "a guess, made by putting other elements into another crystal's structure, with its cell estimated from like compounds, by learned potentials and a fit to DFT's volumes"}, "values": {"band_gap_eV": 0.87, "gap_type": "indirect", "least_direct_gap_eV": 0.92, "band_gap_with_spin_orbit_eV": 0.88, "sizes_of_the_largest_moments_within_atomic_spheres_μB": {"Co": 2.46}}, "ground_state": {"method": "r²SCAN+U", "program": "dft", "energy_above_hull_meV_per_atom": 106, "band_gap_eV": 0.26, "band_gap_with_spin_orbit_eV": 0.27, "magnetic_order": "antiferromagnetic"}, "notes_on_the_results": {"notes": ["The gap with spin–orbit coupling is HSE06's, plus the 0.01 eV that the coupling adds to the gap in r²SCAN+U on this structure.", "The coupling changes the ground state's gap by at most a third, and on average narrows its direct gaps by under a third of the least one, so the bands are taken not to be inverted by it.", "The remaining notes are on the crystal's structure and ground state.", "The ground state's band edges weren't searched for again with spin–orbit coupling, so its gap with that may be too wide."]}, "run_times": {"this_property": ["HSE06 single point with band energies, 3 runs (32 atoms, 3×3×3 k-mesh, spin-polarised): from 1.8 min (bands at 10 k-points) to 2.4 min (bands at 7 k-points) on 32 vCPUs (Intel Xeon), summing to 6.1 min.", "PBEsol+U single point, 2 runs (32 atoms, 8 k-points, spin-polarised): 29 to 44 s each on 4 vCPUs (Intel Xeon).", "PBEsol+U search for the lowest filling of the orbitals (32 atoms, 8 k-points, spin-polarised, light settings): 2.4 min on 4 vCPUs (Intel Xeon).", "Together these used 3.5 vCPU-hours."]}}